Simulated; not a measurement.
{"formula": "RhAl5", "space_group": "I4/mcm", "property": "orbital make-up of the electronic states", "method": {"name": "r²SCAN, with Löwdin's projections of the states", "program": "our DFT code", "known_error": "In our tests on 61 crystals, our DFT code and VASP agreed within 0.05 eV on a centre and 1 point on a share nine times in ten, but another choice of orbitals often changes a share by 10 to 60% of itself, and typically moves a centre by 0.1 eV, or by 0.3 for an early metal's d and 0.7 for a metal's p."}, "notes": ["Our DFT code projects the states on free atoms' orbitals, made orthogonal by Löwdin's method, and our own script averages over energy, so counts and shares are approximate.", "A shell's centre is the mean energy of the middle 80% of its filled states, over all its element's atoms, and its marks are the means around their 10% and 90% points. Its count includes its share of the bonds, so a formally empty shell has one too.", "Energies are from the Fermi level, and states are counted down to −12 eV, or −17 for Al 3p. A shell may have gaps between its marks, so its centre is a mean and needn't be a level. Weight in a distant band can pull a mark far out, and the centre too.", "Densities of states are of both spins, and are converged to about 5%, except beside narrow peaks and in dips. Those at the Fermi level are averaged over about 0.1 eV, so beside a steep edge they take in its tail.", "The rest of the states lies in shells that aren't named, such as most elements' outer s, or in no orbital, as between the atoms. Most metals' empty p shells aren't projected on, so their neighbours' counts and shares take in part of that weight."], "structure": {"cell": {"a": 6.389, "c": 9.664}, "sites": [["Rh", "4a", 0, 0, 0.25], ["Al", "4c", 0, 0, 0], ["Al", "16l", 0.1534, 0.6534, 0.1444]], "relaxed_in": "r²SCAN", "starting_structure": "a calculated one, made by putting other elements into a structure from the Materials Project or the Crystallography Open Database and relaxing it with the learned potential PET-OMat"}, "values": {"filled_shells": {"Rh 4d": {"electrons_per_atom": 8.5, "centre_eV": -3.68, "lower_mark_eV": -5.4, "upper_mark_eV": -1.8}, "Al 3p": {"electrons_per_atom": 2.1, "centre_eV": -3.82, "lower_mark_eV": -8.0, "upper_mark_eV": -0.8}}, "states_at_the_fermi_level_per_eV_per_atom": 0.29, "mean_states_per_eV_per_atom_in_ranges_from_the_fermi_level": {"−1.5 to 0 eV": 0.36, "−0.3 to 0 eV": 0.31, "0 to 0.3 eV": 0.28, "0 to 1.5 eV": 0.24}, "shares_at_the_fermi_level_percent": {"Al 3p": 62, "Rh 4d": 9, "the rest": 29}, "states_at_the_fermi_level_per_eV_per_atom_of_its_element": {"Rh 4d": 0.15, "Al 3p": 0.21}}, "ground_state": {"method": "r²SCAN", "program": "our DFT code", "energy_above_hull_meV_per_atom": 13, "magnetic_order": "none"}, "notes_on_the_results": {"notes": ["Within 1.5 eV of the Fermi level the density of states, per eV and atom and averaged over about 0.1 eV, is highest (0.48) at the lower end of that range. Within 1.5 eV of the Fermi level it is lowest (0.17) at +0.60 eV."]}, "run_times": {"this_property": ["Our DFT code, r²SCAN single point with density of states (12 atoms, 8×8×8 k-mesh, 14×14×14 k-mesh for the density of states): 12 s on 16 vCPUs (AMD EPYC)."]}}